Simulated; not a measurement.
{"series": "ZrO2 with n Nb on cation sites and n N on anion sites, in a cell of 32 formula units, stress-free", "what_changes": "the number n", "about": "These values are gathered from the members' own records, and the series may have further members that aren't given here. A pair of members is compared in the methods that have both. The methods disagree on it if two put it in opposite orders, each by more than any stated margin, and it's otherwise too close to tell if one is within that margin. Signs are counted likewise. A percentage is null where the mean size is within the margin. Agreement between methods doesn't show that they're right.", "quantities": [{"quantity": "the monoclinic (P2₁/c) phase's energy over the polar phase's, in meV per formula unit", "methods_and_checks": ["DFT, from structures that the learned potential PET-MAD proposed. Each semilocal functional has its own relaxations, and any other method is a single point on those of r²SCAN+rVV10. The nearest checks against measurements follow, for r²SCAN+rVV10. The tetragonal phase's energy over the monoclinic's at 0 K, against the heats of that change in hot HfO2 and ZrO2: 28% too high on 2 values (mark 30%); the change is 98% off. This missed our marks. Whether the dopants with which one lab found a high remanent polarisation (Y, La, Sr, Ba, Nd, Sm and Er) favour polar over monoclinic HfO2, at 6.25%, more than those with a low one (Al, Ga, In, Mg, Co and Ni): 42 of 42 pairs go the right way. This met our marks. The order within either group wasn't tested. Which way HfO2's phases move with more Y, Sr, Ba, Mg or Ce, against experiment: 5 of 6 go the right way. This met our marks. The wrong one is Mg's."], "members": [{"member": "n = 0 (Zr32O64)", "r²SCAN+rVV10": -34.2, "r²SCAN": -50.4, "PBEsol": -52.7, "LDA": -39.5, "HSE06": -62.7, "RPA@r²SCAN": -39.3}, {"member": "n = 1 (Zr31NbO63N)", "r²SCAN+rVV10": -36.9, "r²SCAN": -52.9, "PBEsol": -55.5, "LDA": -42.9, "HSE06": -65.0}, {"member": "n = 2 (Zr30Nb2O62N2)", "r²SCAN+rVV10": -40.3, "r²SCAN": -56.1, "PBEsol": -59.1, "LDA": -46.9, "HSE06": -68.5}, {"member": "n = 4 (Zr28Nb4O60N4)", "r²SCAN+rVV10": -44.7, "r²SCAN": -60.4, "PBEsol": -63.1, "LDA": -51.5, "HSE06": -73.2}], "agreement": {"margin": 2.0, "all methods": {"on_each_member's_sign": {"agree": 4, "disagree": 0}, "on_each_pair's_order": {"agree": 6, "disagree": 0}}, "r²SCAN against r²SCAN+rVV10": {"on_each_member's_sign": {"agree": 4, "disagree": 0}, "on_each_pair's_order": {"agree": 6, "disagree": 0}, "mean_difference": -15.9, "mean_absolute_difference_as_percent_of_the_mean_size": 40.8, "mean_absolute_difference_in_changes_between_members_as_percent_of_their_mean_size": 4.9}, "PBEsol against r²SCAN+rVV10": {"on_each_member's_sign": {"agree": 4, "disagree": 0}, "on_each_pair's_order": {"agree": 6, "disagree": 0}, "mean_difference": -18.6, "mean_absolute_difference_as_percent_of_the_mean_size": 47.6, "mean_absolute_difference_in_changes_between_members_as_percent_of_their_mean_size": 3.7}, "LDA against r²SCAN+rVV10": {"on_each_member's_sign": {"agree": 4, "disagree": 0}, "on_each_pair's_order": {"agree": 6, "disagree": 0}, "mean_difference": -6.17, "mean_absolute_difference_as_percent_of_the_mean_size": 15.8, "mean_absolute_difference_in_changes_between_members_as_percent_of_their_mean_size": 14.6}, "HSE06 against r²SCAN+rVV10": {"on_each_member's_sign": {"agree": 4, "disagree": 0}, "on_each_pair's_order": {"agree": 6, "disagree": 0}, "mean_difference": -28.3, "mean_absolute_difference_as_percent_of_the_mean_size": 72.6, "mean_absolute_difference_in_changes_between_members_as_percent_of_their_mean_size": 4.3}}}, {"quantity": "the tetragonal (P4₂/nmc) phase's energy over the polar phase's, in meV per formula unit", "methods_and_checks": ["DFT, from structures that the learned potential PET-MAD proposed. Each semilocal functional has its own relaxations, and any other method is a single point on those of r²SCAN+rVV10. The nearest checks against measurements follow, for r²SCAN+rVV10. The tetragonal phase's energy over the monoclinic's at 0 K, against the heats of that change in hot HfO2 and ZrO2: 28% too high on 2 values (mark 30%); the change is 98% off. This missed our marks. Whether the dopants with which one lab found a high remanent polarisation (Y, La, Sr, Ba, Nd, Sm and Er) favour polar over monoclinic HfO2, at 6.25%, more than those with a low one (Al, Ga, In, Mg, Co and Ni): 42 of 42 pairs go the right way. This met our marks. The order within either group wasn't tested. Which way HfO2's phases move with more Y, Sr, Ba, Mg or Ce, against experiment: 5 of 6 go the right way. This met our marks. The wrong one is Mg's."], "members": [{"member": "n = 0 (Zr32O64)", "r²SCAN+rVV10": 26.8, "r²SCAN": 30.4, "PBEsol": 26.0, "LDA": 10.1, "HSE06": 31.7, "RPA@r²SCAN": 24.3}, {"member": "n = 1 (Zr31NbO63N)", "r²SCAN+rVV10": 24.7, "r²SCAN": 27.7, "PBEsol": 25.1, "LDA": 10.3, "HSE06": 28.9}, {"member": "n = 2 (Zr30Nb2O62N2)", "r²SCAN+rVV10": 22.0, "r²SCAN": 24.0, "PBEsol": 23.7, "LDA": 10.8, "HSE06": 25.4}, {"member": "n = 4 (Zr28Nb4O60N4)", "r²SCAN+rVV10": 22.9, "r²SCAN": 22.1, "PBEsol": 26.3, "LDA": 20.3, "HSE06": 22.7}], "agreement": {"margin": 2.0, "all methods": {"on_each_member's_sign": {"agree": 4, "disagree": 0}, "on_each_pair's_order": {"agree": 0, "disagree": 3, "too_close_to_tell": 3}}, "r²SCAN against r²SCAN+rVV10": {"on_each_member's_sign": {"agree": 4, "disagree": 0}, "on_each_pair's_order": {"agree": 4, "disagree": 0, "too_close_to_tell": 2}, "mean_difference": 1.95, "mean_absolute_difference_as_percent_of_the_mean_size": 9.8, "mean_absolute_difference_in_changes_between_members_as_percent_of_their_mean_size": 87.7}, "PBEsol against r²SCAN+rVV10": {"on_each_member's_sign": {"agree": 4, "disagree": 0}, "on_each_pair's_order": {"agree": 1, "disagree": 0, "too_close_to_tell": 5}, "mean_difference": 1.18, "mean_absolute_difference_as_percent_of_the_mean_size": 6.5, "mean_absolute_difference_in_changes_between_members_as_percent_of_their_mean_size": 85.8}, "LDA against r²SCAN+rVV10": {"on_each_member's_sign": {"agree": 4, "disagree": 0}, "on_each_pair's_order": {"agree": 0, "disagree": 1, "too_close_to_tell": 5}, "mean_difference": -11.2, "mean_absolute_difference_as_percent_of_the_mean_size": 46.6, "mean_absolute_difference_in_changes_between_members_as_percent_of_their_mean_size": 280.9}, "HSE06 against r²SCAN+rVV10": {"on_each_member's_sign": {"agree": 4, "disagree": 0}, "on_each_pair's_order": {"agree": 4, "disagree": 0, "too_close_to_tell": 2}, "mean_difference": 3.07, "mean_absolute_difference_as_percent_of_the_mean_size": 13.2, "mean_absolute_difference_in_changes_between_members_as_percent_of_their_mean_size": 99.4}}}, {"quantity": "the polar phase's gap, in eV", "methods_and_checks": ["DFT, from structures that the learned potential PET-MAD proposed. Each semilocal functional has its own relaxations, and any other method is a single point on those of r²SCAN+rVV10. The gap counts a defect's level. The nearest checks against measurements follow. The HSE06 gap, against a film of Hf0.5Zr0.5O2: 6% too high on 1 value (mark 10%). This met our marks."], "members": [{"member": "n = 0 (Zr32O64)", "r²SCAN+rVV10": 4.4, "r²SCAN": 4.4, "PBEsol": 3.87, "LDA": 3.9, "HSE06": 5.52, "G₀W₀@r²SCAN": 5.76}, {"member": "n = 1 (Zr31NbO63N)", "r²SCAN+rVV10": 3.61, "r²SCAN": 3.63, "PBEsol": 3.2, "LDA": 3.19, "HSE06": 4.59}, {"member": "n = 2 (Zr30Nb2O62N2)", "r²SCAN+rVV10": 3.52, "r²SCAN": 3.55, "PBEsol": 3.11, "LDA": 3.11, "HSE06": 4.49}, {"member": "n = 4 (Zr28Nb4O60N4)", "r²SCAN+rVV10": 3.03, "r²SCAN": 3.05, "PBEsol": 2.67, "LDA": 2.67, "HSE06": 3.91}], "agreement": {"margin": 0.03, "all methods": {"on_each_member's_sign": {"agree": 4, "disagree": 0}, "on_each_pair's_order": {"agree": 6, "disagree": 0}}, "r²SCAN against r²SCAN+rVV10": {"on_each_member's_sign": {"agree": 4, "disagree": 0}, "on_each_pair's_order": {"agree": 6, "disagree": 0}, "mean_difference": 0.0175, "mean_absolute_difference_as_percent_of_the_mean_size": 0.5, "mean_absolute_difference_in_changes_between_members_as_percent_of_their_mean_size": 2.1}, "PBEsol against r²SCAN+rVV10": {"on_each_member's_sign": {"agree": 4, "disagree": 0}, "on_each_pair's_order": {"agree": 6, "disagree": 0}, "mean_difference": -0.427, "mean_absolute_difference_as_percent_of_the_mean_size": 11.7, "mean_absolute_difference_in_changes_between_members_as_percent_of_their_mean_size": 12.1}, "LDA against r²SCAN+rVV10": {"on_each_member's_sign": {"agree": 4, "disagree": 0}, "on_each_pair's_order": {"agree": 6, "disagree": 0}, "mean_difference": -0.423, "mean_absolute_difference_as_percent_of_the_mean_size": 11.6, "mean_absolute_difference_in_changes_between_members_as_percent_of_their_mean_size": 10.2}, "HSE06 against r²SCAN+rVV10": {"on_each_member's_sign": {"agree": 4, "disagree": 0}, "on_each_pair's_order": {"agree": 6, "disagree": 0}, "mean_difference": 0.987, "mean_absolute_difference_as_percent_of_the_mean_size": 27.1, "mean_absolute_difference_in_changes_between_members_as_percent_of_their_mean_size": 17.4}}}, {"quantity": "the barrier to uniform reversal by the tetragonal structure, in meV per formula unit", "methods_and_checks": ["DFT, from structures that the learned potential PET-MAD proposed. Each semilocal functional has its own relaxations, and any other method is a single point on those of r²SCAN+rVV10. A barrier is its top over the starting state, so it leaves out the larger climb from any lower structure on the way. Barriers have no measured values. The nearest checks against measurements follow, for r²SCAN+rVV10. The steepest slope of a uniform reversal's energy against its polarisation, on the route where it's least, against the coercive fields along c of (111) HfO2 films with Ce, Y or Zr: 7.7 times as large on 5 values (mark 50%). This missed our marks. Films switch by nuclei and moving walls."], "members": [{"member": "n = 0 (Zr32O64)", "r²SCAN+rVV10": 42.2, "r²SCAN": 40.8, "PBEsol": 41.5, "LDA": 39.0, "HSE06": 41.1, "RPA@r²SCAN": 45.6}, {"member": "n = 1 (Zr31NbO63N)", "r²SCAN+rVV10": 39.1, "r²SCAN": 37.7, "PBEsol": 39.7, "LDA": 38.3, "HSE06": 37.9}, {"member": "n = 2 (Zr30Nb2O62N2)", "r²SCAN+rVV10": 36.5, "r²SCAN": 35.0, "PBEsol": 37.0, "LDA": 36.5, "HSE06": 35.2}, {"member": "n = 4 (Zr28Nb4O60N4)", "r²SCAN+rVV10": 40.2, "r²SCAN": 37.3, "PBEsol": 42.8, "LDA": 41.8, "HSE06": 37.1}], "agreement": {"margin": 2.0, "all methods": {"on_each_member's_sign": {"agree": 4, "disagree": 0}, "on_each_pair's_order": {"agree": 1, "disagree": 1, "too_close_to_tell": 4}}, "r²SCAN against r²SCAN+rVV10": {"on_each_member's_sign": {"agree": 4, "disagree": 0}, "on_each_pair's_order": {"agree": 4, "disagree": 0, "too_close_to_tell": 2}, "mean_difference": -1.8, "mean_absolute_difference_as_percent_of_the_mean_size": 4.6, "mean_absolute_difference_in_changes_between_members_as_percent_of_their_mean_size": 25.3}, "PBEsol against r²SCAN+rVV10": {"on_each_member's_sign": {"agree": 4, "disagree": 0}, "on_each_pair's_order": {"agree": 3, "disagree": 0, "too_close_to_tell": 3}, "mean_difference": 0.75, "mean_absolute_difference_as_percent_of_the_mean_size": 2.8, "mean_absolute_difference_in_changes_between_members_as_percent_of_their_mean_size": 54.9}, "LDA against r²SCAN+rVV10": {"on_each_member's_sign": {"agree": 4, "disagree": 0}, "on_each_pair's_order": {"agree": 2, "disagree": 0, "too_close_to_tell": 4}, "mean_difference": -0.6, "mean_absolute_difference_as_percent_of_the_mean_size": 3.5, "mean_absolute_difference_in_changes_between_members_as_percent_of_their_mean_size": 83.5}, "HSE06 against r²SCAN+rVV10": {"on_each_member's_sign": {"agree": 4, "disagree": 0}, "on_each_pair's_order": {"agree": 3, "disagree": 0, "too_close_to_tell": 3}, "mean_difference": -1.68, "mean_absolute_difference_as_percent_of_the_mean_size": 4.2, "mean_absolute_difference_in_changes_between_members_as_percent_of_their_mean_size": 33.5}}}, {"quantity": "the barrier to uniform reversal across the cation planes, in meV per formula unit", "methods_and_checks": ["DFT, from structures that the learned potential PET-MAD proposed. Each semilocal functional has its own relaxations, and any other method is a single point on those of r²SCAN+rVV10. A barrier is its top over the starting state, so it leaves out the larger climb from any lower structure on the way. Barriers have no measured values. The nearest checks against measurements follow, for r²SCAN+rVV10. The steepest slope of a uniform reversal's energy against its polarisation, on the route where it's least, against the coercive fields along c of (111) HfO2 films with Ce, Y or Zr: 7.7 times as large on 5 values (mark 50%). This missed our marks. Films switch by nuclei and moving walls."], "members": [{"member": "n = 0 (Zr32O64)", "r²SCAN+rVV10": 129.1, "r²SCAN": 142.4, "PBEsol": 134.8, "LDA": 130.7, "HSE06": 163.8, "RPA@r²SCAN": 144.0}, {"member": "n = 1 (Zr31NbO63N)", "r²SCAN+rVV10": 127.4, "r²SCAN": 140.0, "PBEsol": 131.9, "LDA": 128.6, "HSE06": 160.2}, {"member": "n = 2 (Zr30Nb2O62N2)", "r²SCAN+rVV10": 126.9, "r²SCAN": 138.6, "PBEsol": 131.2, "LDA": 130.0, "HSE06": 158.1}, {"member": "n = 4 (Zr28Nb4O60N4)", "r²SCAN+rVV10": 113.1, "r²SCAN": 122.8, "PBEsol": 117.1, "LDA": 118.2, "HSE06": 139.6}], "agreement": {"margin": 2.0, "all methods": {"on_each_member's_sign": {"agree": 4, "disagree": 0}, "on_each_pair's_order": {"agree": 3, "disagree": 0, "too_close_to_tell": 3}}, "r²SCAN against r²SCAN+rVV10": {"on_each_member's_sign": {"agree": 4, "disagree": 0}, "on_each_pair's_order": {"agree": 4, "disagree": 0, "too_close_to_tell": 2}, "mean_difference": 11.8, "mean_absolute_difference_as_percent_of_the_mean_size": 9.5, "mean_absolute_difference_in_changes_between_members_as_percent_of_their_mean_size": 24.1}, "PBEsol against r²SCAN+rVV10": {"on_each_member's_sign": {"agree": 4, "disagree": 0}, "on_each_pair's_order": {"agree": 4, "disagree": 0, "too_close_to_tell": 2}, "mean_difference": 4.62, "mean_absolute_difference_as_percent_of_the_mean_size": 3.7, "mean_absolute_difference_in_changes_between_members_as_percent_of_their_mean_size": 10.9}, "LDA against r²SCAN+rVV10": {"on_each_member's_sign": {"agree": 4, "disagree": 0}, "on_each_pair's_order": {"agree": 3, "disagree": 0, "too_close_to_tell": 3}, "mean_difference": 2.75, "mean_absolute_difference_as_percent_of_the_mean_size": 2.2, "mean_absolute_difference_in_changes_between_members_as_percent_of_their_mean_size": 27.2}, "HSE06 against r²SCAN+rVV10": {"on_each_member's_sign": {"agree": 4, "disagree": 0}, "on_each_pair's_order": {"agree": 4, "disagree": 0, "too_close_to_tell": 2}, "mean_difference": 31.3, "mean_absolute_difference_as_percent_of_the_mean_size": 25.2, "mean_absolute_difference_in_changes_between_members_as_percent_of_their_mean_size": 54.0}}}, {"quantity": "the barrier on the lowest free path found, in meV per formula unit", "methods_and_checks": ["DFT, from structures that the learned potential PET-MAD proposed. Each semilocal functional has its own relaxations, and any other method is a single point on those of r²SCAN+rVV10. A barrier is its top over the starting state, so it leaves out the larger climb from any lower structure on the way. On a free path the rows of atoms needn't reverse in step, so its barrier depends on the cell's size. The main method is r²SCAN+rVV10. The other methods have only the saddle that is highest in the main one. Barriers have no measured values. The nearest checks against measurements follow, for r²SCAN+rVV10. The steepest slope of a uniform reversal's energy against its polarisation, on the route where it's least, against the coercive fields along c of (111) HfO2 films with Ce, Y or Zr: 7.7 times as large on 5 values (mark 50%). This missed our marks. Films switch by nuclei and moving walls."], "members": [{"member": "n = 0 (Zr32O64)", "note": "Its rows are in step at its top.", "r²SCAN+rVV10": 42.2, "r²SCAN": 40.8, "PBEsol": 41.6, "LDA": 38.3, "HSE06": 40.9}, {"member": "n = 1 (Zr31NbO63N)", "note": "Its rows are in step at its top.", "r²SCAN+rVV10": 38.8, "r²SCAN": 37.5, "PBEsol": 38.7, "LDA": 35.4, "HSE06": 37.4}, {"member": "n = 2 (Zr30Nb2O62N2)", "note": "Its rows are in step at its top.", "r²SCAN+rVV10": 36.0, "r²SCAN": 34.5, "PBEsol": 36.3, "LDA": 33.8, "HSE06": 34.5}, {"member": "n = 4 (Zr28Nb4O60N4)", "r²SCAN+rVV10": 36.2, "r²SCAN": 33.7, "PBEsol": 37.9, "LDA": 36.4, "HSE06": 33.6}], "agreement": {"margin": 2.0, "all methods": {"on_each_member's_sign": {"agree": 4, "disagree": 0}, "on_each_pair's_order": {"agree": 2, "disagree": 0, "too_close_to_tell": 4}}, "r²SCAN against r²SCAN+rVV10": {"on_each_member's_sign": {"agree": 4, "disagree": 0}, "on_each_pair's_order": {"agree": 5, "disagree": 0, "too_close_to_tell": 1}, "mean_difference": -1.68, "mean_absolute_difference_as_percent_of_the_mean_size": 4.4, "mean_absolute_difference_in_changes_between_members_as_percent_of_their_mean_size": 17.5}, "PBEsol against r²SCAN+rVV10": {"on_each_member's_sign": {"agree": 4, "disagree": 0}, "on_each_pair's_order": {"agree": 4, "disagree": 0, "too_close_to_tell": 2}, "mean_difference": 0.325, "mean_absolute_difference_as_percent_of_the_mean_size": 1.8, "mean_absolute_difference_in_changes_between_members_as_percent_of_their_mean_size": 34.4}, "LDA against r²SCAN+rVV10": {"on_each_member's_sign": {"agree": 4, "disagree": 0}, "on_each_pair's_order": {"agree": 2, "disagree": 0, "too_close_to_tell": 4}, "mean_difference": -2.33, "mean_absolute_difference_as_percent_of_the_mean_size": 6.3, "mean_absolute_difference_in_changes_between_members_as_percent_of_their_mean_size": 63.7}, "HSE06 against r²SCAN+rVV10": {"on_each_member's_sign": {"agree": 4, "disagree": 0}, "on_each_pair's_order": {"agree": 5, "disagree": 0, "too_close_to_tell": 1}, "mean_difference": -1.7, "mean_absolute_difference_as_percent_of_the_mean_size": 4.4, "mean_absolute_difference_in_changes_between_members_as_percent_of_their_mean_size": 18.9}}}, {"quantity": "the polarisation that reverses by the tetragonal structure, in μC/cm²", "methods_and_checks": ["DFT, from structures that the learned potential PET-MAD proposed. Each semilocal functional has its own relaxations, and any other method is a single point on those of r²SCAN+rVV10. The nearest checks against measurements follow, for r²SCAN+rVV10. The polarisation by the tetragonal route, against spontaneous ones inferred from Y-doped HfO2 films: 12% off on 3 values (mark 20%). This met our marks. That polarisation, against √3 times the remanent one of (111) HfO2 films with Ce, Y or Zr: 2.1 times as large on 5 values (mark 20%); the changes are 46% off; 2 of 2 go the right way. This missed our marks. A remanent value counts only the part of a film that is polar and switches."], "members": [{"member": "n = 0 (Zr32O64)", "r²SCAN+rVV10": 53.7, "r²SCAN": 51.7, "PBEsol": 54.5, "LDA": 56.4}, {"member": "n = 1 (Zr31NbO63N)", "r²SCAN+rVV10": 53.4, "r²SCAN": 51.3, "PBEsol": 54.3, "LDA": 56.3}, {"member": "n = 2 (Zr30Nb2O62N2)", "r²SCAN+rVV10": 53.0, "r²SCAN": 50.7, "PBEsol": 54.0, "LDA": 56.1}, {"member": "n = 4 (Zr28Nb4O60N4)", "r²SCAN+rVV10": 54.2, "r²SCAN": 52.0, "PBEsol": 55.3, "LDA": 57.4}], "agreement": {"margin": 0.3, "all methods": {"on_each_member's_sign": {"agree": 4, "disagree": 0}, "on_each_pair's_order": {"agree": 2, "disagree": 0, "too_close_to_tell": 4}}, "r²SCAN against r²SCAN+rVV10": {"on_each_member's_sign": {"agree": 4, "disagree": 0}, "on_each_pair's_order": {"agree": 4, "disagree": 0, "too_close_to_tell": 2}, "mean_difference": -2.15, "mean_absolute_difference_as_percent_of_the_mean_size": 4.0, "mean_absolute_difference_in_changes_between_members_as_percent_of_their_mean_size": 25.6}, "PBEsol against r²SCAN+rVV10": {"on_each_member's_sign": {"agree": 4, "disagree": 0}, "on_each_pair's_order": {"agree": 4, "disagree": 0, "too_close_to_tell": 2}, "mean_difference": 0.95, "mean_absolute_difference_as_percent_of_the_mean_size": 1.8, "mean_absolute_difference_in_changes_between_members_as_percent_of_their_mean_size": 25.6}, "LDA against r²SCAN+rVV10": {"on_each_member's_sign": {"agree": 4, "disagree": 0}, "on_each_pair's_order": {"agree": 3, "disagree": 0, "too_close_to_tell": 3}, "mean_difference": 2.97, "mean_absolute_difference_as_percent_of_the_mean_size": 5.6, "mean_absolute_difference_in_changes_between_members_as_percent_of_their_mean_size": 43.6}}}, {"quantity": "the polarisation that reverses across the cation planes, in μC/cm²", "methods_and_checks": ["DFT, from structures that the learned potential PET-MAD proposed. Each semilocal functional has its own relaxations, and any other method is a single point on those of r²SCAN+rVV10. The nearest checks against measurements follow, for r²SCAN+rVV10. The polarisation by the tetragonal route, against spontaneous ones inferred from Y-doped HfO2 films: 12% off on 3 values (mark 20%). This met our marks. That polarisation, against √3 times the remanent one of (111) HfO2 films with Ce, Y or Zr: 2.1 times as large on 5 values (mark 20%); the changes are 46% off; 2 of 2 go the right way. This missed our marks. A remanent value counts only the part of a film that is polar and switches."], "members": [{"member": "n = 0 (Zr32O64)", "r²SCAN+rVV10": 66.5, "r²SCAN": 67.8, "PBEsol": 66.2, "LDA": 66.1}, {"member": "n = 1 (Zr31NbO63N)", "r²SCAN+rVV10": 66.1, "r²SCAN": 67.6, "PBEsol": 66.0, "LDA": 65.9}, {"member": "n = 2 (Zr30Nb2O62N2)", "r²SCAN+rVV10": 66.2, "r²SCAN": 67.7, "PBEsol": 65.9, "LDA": 65.9}, {"member": "n = 4 (Zr28Nb4O60N4)", "r²SCAN+rVV10": 66.0, "r²SCAN": 67.6, "PBEsol": 65.6, "LDA": 65.5}], "agreement": {"margin": 0.3, "all methods": {"on_each_member's_sign": {"agree": 4, "disagree": 0}, "on_each_pair's_order": {"agree": 0, "disagree": 0, "too_close_to_tell": 6}}, "r²SCAN against r²SCAN+rVV10": {"on_each_member's_sign": {"agree": 4, "disagree": 0}, "on_each_pair's_order": {"agree": 0, "disagree": 0, "too_close_to_tell": 6}, "mean_difference": 1.47, "mean_absolute_difference_as_percent_of_the_mean_size": 2.2, "mean_absolute_difference_in_changes_between_members_as_percent_of_their_mean_size": null}, "PBEsol against r²SCAN+rVV10": {"on_each_member's_sign": {"agree": 4, "disagree": 0}, "on_each_pair's_order": {"agree": 1, "disagree": 0, "too_close_to_tell": 5}, "mean_difference": -0.275, "mean_absolute_difference_as_percent_of_the_mean_size": 0.4, "mean_absolute_difference_in_changes_between_members_as_percent_of_their_mean_size": null}, "LDA against r²SCAN+rVV10": {"on_each_member's_sign": {"agree": 4, "disagree": 0}, "on_each_pair's_order": {"agree": 1, "disagree": 0, "too_close_to_tell": 5}, "mean_difference": -0.35, "mean_absolute_difference_as_percent_of_the_mean_size": 0.5, "mean_absolute_difference_in_changes_between_members_as_percent_of_their_mean_size": null}}}]}